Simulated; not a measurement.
{"formula": "BaTiF6", "space_group": "R-3m", "property": "point defect", "of": {"defect": "Al on Ti's site"}, "method": {"name": "DD-RSH-CAM supercell at one k-point, with the atoms held where r²SCAN left them after a search in PBEsol, and corrected for its size", "program": "VASP 6.6.1, with our DFT code for the band gap and the permittivities, and pydefect 0.10.1 for the correction", "known_error": "Four deep acceptors' levels were 0.4 to 1.2 eV deeper than measured."}, "notes": ["Charges from +1 to −1 were calculated, in a supercell of 64 atoms whose images lie 9.8 Å apart. There, at one mean-value k-point, away from Γ, VASP relaxed nine defect structures with PBEsol, and then, with r²SCAN, the best at each charge that the defect held. A relaxation stops, often at its first step in the second functional, once it is predicted to gain under 4 meV more in the first or 8 meV in the second, and that gain is counted. One that runs out of steps may have up to 50 meV left. The size correction (after Kumagai and Oba) uses a static permittivity of 9.7 to 12.2 by axis.", "VASP then ran DD-RSH-CAM on four of the defect's structures and on the perfect cell, with the atoms held. Those are the states that were stable in r²SCAN or might become so, and the hybrid hasn't tested any other charge. The valence-band top is the perfect cell's highest level, moved by r²SCAN's step from its k-point to the true top, and the gap of 10.6 eV is DD-RSH-CAM's by our DFT code. DD-RSH-CAM's share of exact exchange falls from 100% at short range to 40% at long range, which is the inverse of the crystal's electronic permittivity, and is half way between at 0.3 Å. Where a band edge is made of d levels whose shell isn't full, DD-RSH-CAM's gap can be far too wide: by 1 to 3 eV in the monoxides from MnO to NiO (Liu et al., 2020, J. Phys.: Condens. Matter 32, 015502). In our tests it is 0.7 eV too wide in TiO₂, whose shell is empty, and in LiCoO₂, whose cobalt has no moment, it is 6.5 eV where HSE06 gives 4.2.", "This Al has no valence electron left to give once the defect's charge is −1, so at +1 the further holes are on the host's atoms. Only the nearest neighbours are listed, so longer bonds may be left out.", "The remaining notes are on the crystal's structure and ground state.", "The gap of a halide in r²SCAN is typically 25 to 35% too narrow, by our tests."], "caution": "Some of these results are doubtful; see the notes after them.", "values": {"host_band_gap_eV": 10.6, "stable_charges": [1, 0, -1], "further_charges_may_be_stable": true, "transition_levels": [{"charges": "+1/0", "above_valence_band_eV": 2.8, "below_conduction_band_eV": 7.8}, {"charges": "0/-1", "above_valence_band_eV": 3.92, "below_conduction_band_eV": 6.68}]}, "structure": {"cell": {"a": 7.408, "c": 7.224}, "sites": [["Ba", "3a", 0, 0, 0], ["Ti", "3b", 0, 0, 0.5], ["F", "18h", 0.1163, 0.8837, 0.6562]], "relaxed_in": "r²SCAN", "starting_structure": "a calculated one from the Materials Project"}, "ground_state": {"method": "r²SCAN", "program": "our DFT code", "energy_above_hull_meV_per_atom": 0, "magnetic_order": "none"}, "notes_on_the_results": {"notes": ["As the Fermi level rises through the gap, the defect's charge goes from +1 to 0, then −1. (+1/0) lies 2.80 eV above the valence-band top and 7.80 eV below the conduction-band bottom. (0/−1) lies 3.92 eV above the valence-band top and 6.68 eV below the conduction-band bottom.", "Counting from the valence-band top, the study from r²SCAN's energies, in HSE06's gap of 6.7 eV, has (0/−1) at 2.80 eV. That puts (0/−1) 3.91 eV below HSE06's conduction-band bottom. That study's energy at a charge of 0 isn't plain r²SCAN's, whose self-interaction tends to spread a carrier. The trapped hole's energy is taken from its orbital, as calculated in the same structure without that carrier.", "At a charge of −1, it has 6 F at 1.82 Å, where Ti had 6 F at 1.87 Å. At a charge of 0, with one unpaired electron and 98% of the atoms' spin on two F, it has 6 F at 1.75 to 1.89 Å, where Ti had 6 F at 1.87 Å. At a charge of +1, it has 4 F at 1.68 to 1.71 Å, where Ti had 6 F at 1.87 Å (of which 2 F are now 2.53 to 2.56 Å away), and lies 0.6 Å off the site, and 2 F atoms have moved 0.7 to 0.9 Å off their sites, and two F have formed a bond of 1.43 Å.", "At a charge of +1, DD-RSH-CAM leaves a force of 2.4 eV/Å, net of any in the perfect cell, on an atom, so that state might gain up to some tenths of an eV by relaxing. With self-interaction taken out, the study in r²SCAN traps a hole 2.80 eV from the valence-band top, at a charge of 0. Methods can differ by half an eV or more on such a carrier, even on one structure.", "No starting structure put a second hole into the first one's distortion, so a state with two may lie lower than any here, which would deepen its level or add one.", "In the study in r²SCAN, the last hole at a charge of +1 is bound hardly more deeply, if at all, than one that traps itself in the perfect crystal, which gains 1.45 eV with its self-interaction avoided. So it may belong or pass to the host, and that charge may not be stable."]}, "run_times": {"this_property": ["Our DFT code, r²SCAN DFPT permittivity and Born charges with their ground state (8 atoms, 100 k-points, further k-points of its own for the field's response): 10 s on 4 vCPUs (AMD EPYC).", "Our DFT code, RPA@r²SCAN dielectric matrix at one q-point with its ground state (8 atoms, 2×2×2 k-mesh, 1,027 empty bands, 150 eV screening cutoff): 9 s on 16 vCPUs (AMD EPYC).", "Our DFT code, DD-RSH-CAM single point (8 atoms, 54 k-points): 14 s on 16 vCPUs (AMD EPYC).", "Our DFT code, DD-RSH-CAM's screened stand-in single point with band energies (8 atoms, 54 k-points, bands at 1 k-point): 19 s on 16 vCPUs (AMD EPYC).", "Our DFT code, r²SCAN single point (8 atoms, 100 k-points): 6 s on 4 vCPUs (AMD EPYC).", "Our DFT code, HSE06 single point with band energies (8 atoms, 54 k-points, bands at 1 k-point): 15 s on 16 vCPUs (AMD EPYC).", "Our DFT code, r²SCAN single point with band energies (8 atoms, 160 k-points, bands at 4 k-points): 6 s on 4 vCPUs (AMD EPYC).", "Our DFT code, r²SCAN DFPT Γ-point phonons, permittivity and Born charges with their ground state (8 atoms, 100 k-points, further k-points of its own for the field's response): 16 s on 16 vCPUs (AMD EPYC).", "pydefect, finite-size charge corrections, 17 runs: 2 to 3 s each on 4 vCPUs (AMD EPYC), summing to 45 s.", "Its runs, timed or not, include those on the perfect crystal, and the semilocal search for the defect's structures."]}}